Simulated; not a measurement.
{"formula": "MnNbS4", "space_group": "C2/m", "property": "orbital make-up of the electronic states", "method": {"name": "r²SCAN+rVV10, with Löwdin's projections of the states", "program": "our DFT code", "known_error": "In our tests on 61 crystals, our DFT code and VASP agreed within 0.05 eV on a centre and 1 point on a share nine times in ten, but another choice of orbitals often changes a share by 10 to 60% of itself, and typically moves a centre by 0.1 eV, or by 0.3 for an early metal's d and 0.7 for a metal's p."}, "notes": ["Our DFT code projects the states on free atoms' orbitals, made orthogonal by Löwdin's method, and our own script averages over energy, so counts and shares are approximate.", "A shell's centre is the mean energy of the middle 80% of its filled states, over all its element's atoms, and its marks are the means around their 10% and 90% points. Its count includes its share of the bonds, so a formally empty shell has one too.", "Energies are from the Fermi level, and states are counted down to −12 eV, or −17 for Nb 4d and S 3p. A shell may have gaps between its marks, so its centre is a mean and needn't be a level. Weight in a distant band can pull a mark far out, and the centre too.", "Densities of states are of both spins, and are converged to about 5%, except beside narrow peaks and in dips. Those at the Fermi level are averaged over about 0.1 eV, so beside a steep edge they take in its tail.", "The rest of the states lies in shells that aren't named, such as most elements' outer s, or in no orbital, as between the atoms. Most metals' empty p shells aren't projected on, so their neighbours' counts and shares take in part of that weight.", "The remaining notes are on the crystal's structure and ground state.", "Without a U, r²SCAN+rVV10 can turn an insulating sulfide or selenide with moments into a metal, as r²SCAN did GaV₄S₈ in our tests, though most such metals had no gap in HSE06 either.", "r²SCAN+rVV10 can give a metal moments that are too large, or that the real one lacks, and can choose the wrong order."], "structure": {"cell": {"a": 12.9, "b": 3.441, "c": 5.93, "beta": 117.79}, "sites": [["Mn", "2a", 0, 0, 0], ["Nb", "2d", 0, 0.5, 0.5], ["S", "4i", 0.1246, 0, 0.4469], ["S", "4i", 0.3782, 0, 0.041]], "relaxed_in": "r²SCAN+rVV10", "starting_structure": "a calculated one from the Alexandria database"}, "values": {"filled_shells": {"Mn 3d": {"electrons_per_atom": 5.3, "centre_eV": -3.76, "lower_mark_eV": -5.2, "upper_mark_eV": -1.9}, "Nb 4d": {"electrons_per_atom": 3.8, "centre_eV": null, "lower_mark_eV": null, "upper_mark_eV": -1.0}, "S 3p": {"electrons_per_atom": 4.5, "centre_eV": -3.47, "lower_mark_eV": -5.5, "upper_mark_eV": -1.4}}, "states_at_the_fermi_level_per_eV_per_atom": 0.32, "mean_states_per_eV_per_atom_in_ranges_from_the_fermi_level": {"−1.5 to 0 eV": 0.3, "−0.3 to 0 eV": 0.31, "0 to 0.3 eV": 0.38, "0 to 1.5 eV": 0.62}, "shares_at_the_fermi_level_percent": {"S 3p": 39, "Nb 4d": 38, "Mn 3d": 18, "the rest": 6}, "states_at_the_fermi_level_per_eV_per_atom_of_its_element": {"Mn 3d": 0.35, "Nb 4d": 0.73, "S 3p": 0.19}}, "ground_state": {"method": "r²SCAN+rVV10", "program": "our DFT code", "energy_above_hull_meV_per_atom": 74, "magnetic_order": "ferromagnetic"}, "notes_on_the_results": {"notes": ["Part of Nb 4d lies far down, among the s bands, which pull its lower mark down to −10.4 eV, and can pull its centre too, which comes out at −4.21 eV, so neither is given as a value.", "Within 1.5 eV of the Fermi level the density of states, per eV and atom and averaged over about 0.1 eV, is highest (0.80) at +0.95 eV. Within 1.5 eV of the Fermi level it is lowest (0.17) at −0.50 eV."]}, "run_times": {"this_property": ["Our DFT code, r²SCAN+rVV10 single point with density of states (6 atoms, 847 k-points, 5,200-point k-mesh for the density of states, spin-polarised): 90 s on 16 vCPUs (Intel Xeon)."]}}